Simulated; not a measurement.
{"series": "on bare α-Al₂O₃(0001): MCl₄ dissociates at its bond to Cl", "what_changes": "the central atom M", "about": "These values are gathered from the members' own records, and the series may have further members that aren't given here. A pair of members is compared in the methods that have both. The methods disagree on it if two put it in opposite orders, each by more than any stated margin, and it's otherwise too close to tell if one is within that margin. Signs are counted likewise. A percentage is null where the mean size is within the margin. Agreement between methods doesn't show that they're right.", "quantities": [{"quantity": "the barrier from the lowest earlier minimum on the surface to the saddle, in eV", "methods_and_checks": ["Plane-wave PAW DFT on slabs in VASP 6.6.1, with no zero-point terms. A learned potential proposed the structures, r²SCAN+rVV10 converged them, and any other method is a single point on those. This sort of step missed our check against measurements. Against 2 measured activation energies of water's and methanol's sticking on Si(001), with zero-point terms added, r²SCAN+rVV10 was off by 0.45 eV on average (123% of their mean size), and too low in each. On the same structures the error was 0.27 eV (74%) in HSE06-D3(BJ), 0.33 eV (92%) in rev-vdW-DF2, 0.15 eV (40%) in RPBE. An apparent activation energy of sticking is only a rough measure of the saddle's energy from the gas. No precursor was checked. These checks, and any counts of repeated searches, are from calculations in our DFT code, another code. On our DFT code's structures for 81 cases, VASP's barriers and energies differed from that code's by a mean 0.016 eV in r²SCAN+rVV10 (1.4% of their mean size), by 0.009 eV or less in HSE06-D3(BJ) and RPBE (under 1%), and by 0.031 eV in rev-vdW-DF2 (3%). In the 38 quickest of 64 cases that were repeated whole, r²SCAN+rVV10's values differed by a median 0.013 eV (1%). But three of those searches ended with another path or site, and had values up to fourfold, or 1.5 eV, apart. RPBE has no dispersion term, so can put a state that dispersion binds, as it does a large adsorbed molecule, far too high. The methods' agreement is therefore also counted without it."], "members": [{"member": "Si", "r²SCAN+rVV10": 0.74, "HSE06-D3(BJ)": 0.77, "rev-vdW-DF2": 0.65, "RPBE": 1.01}, {"member": "Ti", "note": "Other bonds changed too, so its value isn't this step's."}, {"member": "Zr", "r²SCAN+rVV10": 0.3, "HSE06-D3(BJ)": 0.3, "rev-vdW-DF2": 0.26, "RPBE": 0.11}], "agreement": {"margin": 0.03, "all methods but RPBE": {"on_each_member's_sign": {"agree": 2, "disagree": 0}, "on_each_pair's_order": {"agree": 1, "disagree": 0}}, "all methods": {"on_each_member's_sign": {"agree": 2, "disagree": 0}, "on_each_pair's_order": {"agree": 1, "disagree": 0}}, "HSE06-D3(BJ) against r²SCAN+rVV10": {"on_each_member's_sign": {"agree": 2, "disagree": 0}, "on_each_pair's_order": {"agree": 1, "disagree": 0}, "mean_difference": 0.015, "mean_absolute_difference_as_percent_of_the_mean_size": 2.9, "mean_absolute_difference_in_changes_between_members_as_percent_of_their_mean_size": 6.8}, "rev-vdW-DF2 against r²SCAN+rVV10": {"on_each_member's_sign": {"agree": 2, "disagree": 0}, "on_each_pair's_order": {"agree": 1, "disagree": 0}, "mean_difference": -0.065, "mean_absolute_difference_as_percent_of_the_mean_size": 12.5, "mean_absolute_difference_in_changes_between_members_as_percent_of_their_mean_size": 11.4}, "RPBE against r²SCAN+rVV10": {"on_each_member's_sign": {"agree": 2, "disagree": 0}, "on_each_pair's_order": {"agree": 1, "disagree": 0}, "mean_difference": 0.04, "mean_absolute_difference_as_percent_of_the_mean_size": 44.2, "mean_absolute_difference_in_changes_between_members_as_percent_of_their_mean_size": 104.5}}}, {"quantity": "the largest rise on the whole way from the reactants to the products, any desorption included, in eV", "methods_and_checks": ["Plane-wave PAW DFT on slabs in VASP 6.6.1, with no zero-point terms. A learned potential proposed the structures, r²SCAN+rVV10 converged them, and any other method is a single point on those. This sort of step missed our check against measurements. Against 2 measured activation energies of water's and methanol's sticking on Si(001), with zero-point terms added, r²SCAN+rVV10 was off by 0.45 eV on average (123% of their mean size), and too low in each. On the same structures the error was 0.27 eV (74%) in HSE06-D3(BJ), 0.33 eV (92%) in rev-vdW-DF2, 0.15 eV (40%) in RPBE. An apparent activation energy of sticking is only a rough measure of the saddle's energy from the gas. No precursor was checked. These checks, and any counts of repeated searches, are from calculations in our DFT code, another code. On our DFT code's structures for 81 cases, VASP's barriers and energies differed from that code's by a mean 0.016 eV in r²SCAN+rVV10 (1.4% of their mean size), by 0.009 eV or less in HSE06-D3(BJ) and RPBE (under 1%), and by 0.031 eV in rev-vdW-DF2 (3%). In the 38 quickest of 64 cases that were repeated whole, r²SCAN+rVV10's values differed by a median 0.013 eV (1%). But three of those searches ended with another path or site, and had values up to fourfold, or 1.5 eV, apart. RPBE has no dispersion term, so can put a state that dispersion binds, as it does a large adsorbed molecule, far too high. The methods' agreement is therefore also counted without it."], "members": [{"member": "Si", "r²SCAN+rVV10": 0.74, "HSE06-D3(BJ)": 0.77, "rev-vdW-DF2": 0.65, "RPBE": 1.16}, {"member": "Ti", "note": "Other bonds changed too, so its value isn't this step's."}, {"member": "Zr", "r²SCAN+rVV10": 0.3, "HSE06-D3(BJ)": 0.3, "rev-vdW-DF2": 0.26, "RPBE": 0.11}], "agreement": {"margin": 0.03, "all methods but RPBE": {"on_each_member's_sign": {"agree": 2, "disagree": 0}, "on_each_pair's_order": {"agree": 1, "disagree": 0}}, "all methods": {"on_each_member's_sign": {"agree": 2, "disagree": 0}, "on_each_pair's_order": {"agree": 1, "disagree": 0}}, "HSE06-D3(BJ) against r²SCAN+rVV10": {"on_each_member's_sign": {"agree": 2, "disagree": 0}, "on_each_pair's_order": {"agree": 1, "disagree": 0}, "mean_difference": 0.015, "mean_absolute_difference_as_percent_of_the_mean_size": 2.9, "mean_absolute_difference_in_changes_between_members_as_percent_of_their_mean_size": 6.8}, "rev-vdW-DF2 against r²SCAN+rVV10": {"on_each_member's_sign": {"agree": 2, "disagree": 0}, "on_each_pair's_order": {"agree": 1, "disagree": 0}, "mean_difference": -0.065, "mean_absolute_difference_as_percent_of_the_mean_size": 12.5, "mean_absolute_difference_in_changes_between_members_as_percent_of_their_mean_size": 11.4}, "RPBE against r²SCAN+rVV10": {"on_each_member's_sign": {"agree": 2, "disagree": 0}, "on_each_pair's_order": {"agree": 1, "disagree": 0}, "mean_difference": 0.115, "mean_absolute_difference_as_percent_of_the_mean_size": 58.7, "mean_absolute_difference_in_changes_between_members_as_percent_of_their_mean_size": 138.6}}}, {"quantity": "the saddle's energy from the gas, in eV", "methods_and_checks": ["Plane-wave PAW DFT on slabs in VASP 6.6.1, with no zero-point terms. A learned potential proposed the structures, r²SCAN+rVV10 converged them, and any other method is a single point on those. This sort of step missed our check against measurements. Against 2 measured activation energies of water's and methanol's sticking on Si(001), with zero-point terms added, r²SCAN+rVV10 was off by 0.45 eV on average (123% of their mean size), and too low in each. On the same structures the error was 0.27 eV (74%) in HSE06-D3(BJ), 0.33 eV (92%) in rev-vdW-DF2, 0.15 eV (40%) in RPBE. An apparent activation energy of sticking is only a rough measure of the saddle's energy from the gas. No precursor was checked. These checks, and any counts of repeated searches, are from calculations in our DFT code, another code. On our DFT code's structures for 81 cases, VASP's barriers and energies differed from that code's by a mean 0.016 eV in r²SCAN+rVV10 (1.4% of their mean size), by 0.009 eV or less in HSE06-D3(BJ) and RPBE (under 1%), and by 0.031 eV in rev-vdW-DF2 (3%). In the 38 quickest of 64 cases that were repeated whole, r²SCAN+rVV10's values differed by a median 0.013 eV (1%). But three of those searches ended with another path or site, and had values up to fourfold, or 1.5 eV, apart. RPBE has no dispersion term, so can put a state that dispersion binds, as it does a large adsorbed molecule, far too high. The methods' agreement is therefore also counted without it."], "members": [{"member": "Si", "r²SCAN+rVV10": 0.03, "HSE06-D3(BJ)": -0.12, "rev-vdW-DF2": 0.02, "RPBE": 1.16}, {"member": "Ti", "note": "Its own record lists a doubt.", "r²SCAN+rVV10": -3.36, "HSE06-D3(BJ)": -3.58, "rev-vdW-DF2": -3.12, "RPBE": -1.63}, {"member": "Zr", "r²SCAN+rVV10": -4.13, "HSE06-D3(BJ)": -4.37, "rev-vdW-DF2": -3.82, "RPBE": -2.37}], "agreement": {"margin": 0.03, "all methods but RPBE": {"on_each_member's_sign": {"agree": 2, "disagree": 0, "too_close_to_tell": 1}, "on_each_pair's_order": {"agree": 3, "disagree": 0}}, "all methods": {"on_each_member's_sign": {"agree": 2, "disagree": 1}, "on_each_pair's_order": {"agree": 3, "disagree": 0}}, "HSE06-D3(BJ) against r²SCAN+rVV10": {"on_each_member's_sign": {"agree": 2, "disagree": 0, "too_close_to_tell": 1}, "on_each_pair's_order": {"agree": 3, "disagree": 0}, "mean_difference": -0.203, "mean_absolute_difference_as_percent_of_the_mean_size": 8.1, "mean_absolute_difference_in_changes_between_members_as_percent_of_their_mean_size": 2.2}, "rev-vdW-DF2 against r²SCAN+rVV10": {"on_each_member's_sign": {"agree": 2, "disagree": 0, "too_close_to_tell": 1}, "on_each_pair's_order": {"agree": 3, "disagree": 0}, "mean_difference": 0.18, "mean_absolute_difference_as_percent_of_the_mean_size": 7.4, "mean_absolute_difference_in_changes_between_members_as_percent_of_their_mean_size": 7.7}, "RPBE against r²SCAN+rVV10": {"on_each_member's_sign": {"agree": 2, "disagree": 0, "too_close_to_tell": 1}, "on_each_pair's_order": {"agree": 3, "disagree": 0}, "mean_difference": 1.54, "mean_absolute_difference_as_percent_of_the_mean_size": 61.4, "mean_absolute_difference_in_changes_between_members_as_percent_of_their_mean_size": 15.1}}}, {"quantity": "the adsorption energy, in eV", "methods_and_checks": ["Plane-wave PAW DFT on slabs in VASP 6.6.1, with no zero-point terms. A learned potential proposed the structures, r²SCAN+rVV10 converged them, and any other method is a single point on those. This sort of step missed our check against measurements. Against 2 measured activation energies of water's and methanol's sticking on Si(001), with zero-point terms added, r²SCAN+rVV10 was off by 0.45 eV on average (123% of their mean size), and too low in each. On the same structures the error was 0.27 eV (74%) in HSE06-D3(BJ), 0.33 eV (92%) in rev-vdW-DF2, 0.15 eV (40%) in RPBE. An apparent activation energy of sticking is only a rough measure of the saddle's energy from the gas. No precursor was checked. These checks, and any counts of repeated searches, are from calculations in our DFT code, another code. On our DFT code's structures for 81 cases, VASP's barriers and energies differed from that code's by a mean 0.016 eV in r²SCAN+rVV10 (1.4% of their mean size), by 0.009 eV or less in HSE06-D3(BJ) and RPBE (under 1%), and by 0.031 eV in rev-vdW-DF2 (3%). In the 38 quickest of 64 cases that were repeated whole, r²SCAN+rVV10's values differed by a median 0.013 eV (1%). But three of those searches ended with another path or site, and had values up to fourfold, or 1.5 eV, apart. RPBE has no dispersion term, so can put a state that dispersion binds, as it does a large adsorbed molecule, far too high. The methods' agreement is therefore also counted without it."], "members": [{"member": "Si", "r²SCAN+rVV10": -0.71, "HSE06-D3(BJ)": -0.89, "rev-vdW-DF2": -0.63, "RPBE": 0.15}, {"member": "Zr", "r²SCAN+rVV10": -4.44, "HSE06-D3(BJ)": -4.67, "rev-vdW-DF2": -4.09, "RPBE": -2.48}], "agreement": {"margin": 0.03, "all methods but RPBE": {"on_each_member's_sign": {"agree": 2, "disagree": 0}, "on_each_pair's_order": {"agree": 1, "disagree": 0}}, "all methods": {"on_each_member's_sign": {"agree": 1, "disagree": 1}, "on_each_pair's_order": {"agree": 1, "disagree": 0}}, "HSE06-D3(BJ) against r²SCAN+rVV10": {"on_each_member's_sign": {"agree": 2, "disagree": 0}, "on_each_pair's_order": {"agree": 1, "disagree": 0}, "mean_difference": -0.205, "mean_absolute_difference_as_percent_of_the_mean_size": 8.0, "mean_absolute_difference_in_changes_between_members_as_percent_of_their_mean_size": 1.3}, "rev-vdW-DF2 against r²SCAN+rVV10": {"on_each_member's_sign": {"agree": 2, "disagree": 0}, "on_each_pair's_order": {"agree": 1, "disagree": 0}, "mean_difference": 0.215, "mean_absolute_difference_as_percent_of_the_mean_size": 8.3, "mean_absolute_difference_in_changes_between_members_as_percent_of_their_mean_size": 7.2}, "RPBE against r²SCAN+rVV10": {"on_each_member's_sign": {"agree": 1, "disagree": 1}, "on_each_pair's_order": {"agree": 1, "disagree": 0}, "mean_difference": 1.41, "mean_absolute_difference_as_percent_of_the_mean_size": 54.8, "mean_absolute_difference_in_changes_between_members_as_percent_of_their_mean_size": 29.5}}}, {"quantity": "the reaction energy, in eV", "methods_and_checks": ["Plane-wave PAW DFT on slabs in VASP 6.6.1, with no zero-point terms. A learned potential proposed the structures, r²SCAN+rVV10 converged them, and any other method is a single point on those. This sort of step missed our check against measurements. Against 2 measured activation energies of water's and methanol's sticking on Si(001), with zero-point terms added, r²SCAN+rVV10 was off by 0.45 eV on average (123% of their mean size), and too low in each. On the same structures the error was 0.27 eV (74%) in HSE06-D3(BJ), 0.33 eV (92%) in rev-vdW-DF2, 0.15 eV (40%) in RPBE. An apparent activation energy of sticking is only a rough measure of the saddle's energy from the gas. No precursor was checked. These checks, and any counts of repeated searches, are from calculations in our DFT code, another code. On our DFT code's structures for 81 cases, VASP's barriers and energies differed from that code's by a mean 0.016 eV in r²SCAN+rVV10 (1.4% of their mean size), by 0.009 eV or less in HSE06-D3(BJ) and RPBE (under 1%), and by 0.031 eV in rev-vdW-DF2 (3%). In the 38 quickest of 64 cases that were repeated whole, r²SCAN+rVV10's values differed by a median 0.013 eV (1%). But three of those searches ended with another path or site, and had values up to fourfold, or 1.5 eV, apart. RPBE has no dispersion term, so can put a state that dispersion binds, as it does a large adsorbed molecule, far too high. The methods' agreement is therefore also counted without it."], "members": [{"member": "Si", "note": "In RPBE another of its products lies lower.", "r²SCAN+rVV10": -2.22, "HSE06-D3(BJ)": -2.45, "rev-vdW-DF2": -2.01, "RPBE": -0.8}, {"member": "Ti", "note": "Other bonds changed too, so its value isn't this step's."}, {"member": "Zr", "r²SCAN+rVV10": -4.55, "HSE06-D3(BJ)": -4.85, "rev-vdW-DF2": -4.2, "RPBE": -2.81}], "agreement": {"margin": 0.03, "all methods but RPBE": {"on_each_member's_sign": {"agree": 2, "disagree": 0}, "on_each_pair's_order": {"agree": 1, "disagree": 0}}, "all methods": {"on_each_member's_sign": {"agree": 2, "disagree": 0}, "on_each_pair's_order": {"agree": 1, "disagree": 0}}, "HSE06-D3(BJ) against r²SCAN+rVV10": {"on_each_member's_sign": {"agree": 2, "disagree": 0}, "on_each_pair's_order": {"agree": 1, "disagree": 0}, "mean_difference": -0.265, "mean_absolute_difference_as_percent_of_the_mean_size": 7.8, "mean_absolute_difference_in_changes_between_members_as_percent_of_their_mean_size": 3.0}, "rev-vdW-DF2 against r²SCAN+rVV10": {"on_each_member's_sign": {"agree": 2, "disagree": 0}, "on_each_pair's_order": {"agree": 1, "disagree": 0}, "mean_difference": 0.28, "mean_absolute_difference_as_percent_of_the_mean_size": 8.3, "mean_absolute_difference_in_changes_between_members_as_percent_of_their_mean_size": 6.0}, "RPBE against r²SCAN+rVV10": {"on_each_member's_sign": {"agree": 2, "disagree": 0}, "on_each_pair's_order": {"agree": 1, "disagree": 0}, "mean_difference": 1.58, "mean_absolute_difference_as_percent_of_the_mean_size": 46.7, "mean_absolute_difference_in_changes_between_members_as_percent_of_their_mean_size": 13.7}}}]}